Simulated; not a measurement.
{"material": "amorphous Zn₀.₇Hf₀.₃O₁.₃ on 4H-SiC", "family": "amorphous insulators on GaN and silicon carbide", "design": {"channel": "4H-SiC", "host": "Zn", "guest": "Hf", "share": 0.3, "nitrogen": 0}, "what": "one periodic stack of amorphous Zn₀.₇Hf₀.₃O₁.₃ and 4H-SiC(0001), with two interfaces", "formula": "Hf15Zn35C120H24O77Si120", "method": "Quenched from the melt with the learned potential PET-MAD, and partly relaxed in r²SCAN with the channel's inner planes held. The barriers use this stack's line-up, HSE06 edges for the channel, and dielectric-dependent PBE0 edges for the vibrating glass. The channel is two mirrored halves, whose backs are capped with hydrogen and face each other across a gap.", "check_against_measurements": {"summary": "Barriers for holes were compared with 18 photoemission values from three groups, mostly of simple oxides on GaN. A change of insulator within one group's values was 0.63 eV off, against 1.03 eV for predicting no change, but among the metal oxides alone it was hardly better than predicting no change. Barriers for electrons failed the same check (1.6 eV off, no better than no change), and oxynitrides, the interface's own dipole and the other properties are unchecked.", "properties": {"barrier for holes": {"bar": "missed, with an error in a change of 0.63 eV, where 0.5 was allowed and predicting no change gives 1.03", "least_change_taken_as_resolved": "0.65 eV"}}, "failed": {"barrier for electrons": "an error in a change of 1.63 eV, against a bar of 0.50 and 1.60 for predicting no change"}}, "known_limit": "Against 12 measured cases on GaN and SiC, ten of this method's conduction edges were within about 0.8 eV, as often high as low. MgO's was about 3 eV too low, and that of an oxide of Al and Ti 1.5 eV too high. So a change in the barrier for electrons between insulators was no better than predicting none.", "caveats": ["By our own rule, a cell is partly crystallised if its cations' strongest Bragg peak is over half a perfect crystal's. Glassy ones have 0.15 to 0.4 of it, and some lie between.", "The hybrid's gaps of these glasses can miss those of real films by about 2 eV either way. Silica's is 9.9 eV against a measured 8.9 (Afanas'ev and Stesmans, 2000), and MgO's barriers on GaN are 2.3 eV for holes and 0.1 for electrons, against a measured 1.2 and 2.8 (Supardan and colleagues, 2019)."], "quench_ps": 15.0, "partly_crystallised": false, "strongest_bragg_peak_of_the_cations": 0.407, "barriers_ev": {"electrons": -0.855, "holes": 1.991}, "r2scan_gap_at_one_k_point_ev": 1.777, "largest_force_left_ev_angstrom": 0.122, "structure_from_learned_potential": {"lattice_angstrom": [[9.228, 5.328, 0.0], [-9.228, 5.328, 0.0], [0.0, 0.0, 45.981]], "sites_fractional": [["Si", 0.9987, 0.4988, 0.5956], ["Si", 0.1646, 0.8329, 0.5963], ["Si", 0.9989, 0.0009, 0.5968], ["Si", 0.1639, 0.332, 0.5964], ["Si", 0.3305, 0.6669, 0.5955], ["Si", 0.3329, 0.1676, 0.5965], ["Si", 0.5009, 0.5006, 0.5962], ["Si", 0.6659, 0.8326, 0.5953], ["Si", 0.4984, 0.9987, 0.5954], ["Si", 0.6646, 0.3324, 0.5953], ["Si", 0.8331, 0.6674, 0.5962], ["Si", 0.8313, 0.1652, 0.5954], ["C", 0.1643, 0.666, 0.5821], ["C", 0.3319, 0.9999, 0.583], ["C", 0.1666, 0.1678, 0.5827], ["C", 0.3318, 0.4997, 0.5832], ["C", 0.4981, 0.8323, 0.582], ["C", 0.4987, 0.3334, 0.5822], ["C", 0.6667, 0.6665, 0.5823], ["C", 0.8317, 0.9996, 0.5822], ["C", 0.6646, 0.1651, 0.5821], ["C", 0.8329, 0.5001, 0.5825], ["C", 0.9993, 0.8335, 0.5826], ["C", 0.9987, 0.3326, 0.5823], ["Si", 0.166, 0.6665, 0.5412], ["Si", 0.333, 0.0001, 0.5415], ["Si", 0.1667, 0.167, 0.5416], ["Si", 0.333, 0.4997, 0.5416], ["Si", 0.4997, 0.8332, 0.5411], ["Si", 0.4995, 0.3333, 0.5413], ["Si", 0.6667, 0.6665, 0.5413], ["Si", 0.8332, 0.9999, 0.5413], ["Si", 0.6661, 0.1661, 0.5411], ["Si", 0.8334, 0.5002, 0.5413], ["Si", 0.9999, 0.8334, 0.5416], ["Si", 0.9999, 0.3332, 0.5412], ["C", 0.1667, 0.5, 0.5277], ["C", 0.3333, 0.8333, 0.5277], ["C", 0.1667, 1.0, 0.5277], ["C", 0.3333, 0.3333, 0.5277], ["C", 0.5, 0.6667, 0.5277], ["C", 0.5, 0.1667, 0.5277], ["C", 0.6667, 0.5, 0.5277], ["C", 0.8333, 0.8333, 0.5277], ["C", 0.6667, 1.0, 0.5277], ["C", 0.8333, 0.3333, 0.5277], ["C", 0.0, 0.6667, 0.5277], ["C", 0.0, 0.1667, 0.5277], ["Si", 0.1667, 0.5, 0.4865], ["Si", 0.3333, 0.8333, 0.4865], ["Si", 0.1667, 1.0, 0.4865], ["Si", 0.3333, 0.3333, 0.4865], ["Si", 0.5, 0.6667, 0.4865], ["Si", 0.5, 0.1667, 0.4865], ["Si", 0.6667, 0.5, 0.4865], ["Si", 0.8333, 0.8333, 0.4865], ["Si", 0.6667, 1.0, 0.4865], ["Si", 0.8333, 0.3333, 0.4865], ["Si", 0.0, 0.6667, 0.4865], ["Si", 0.0, 0.1667, 0.4865], ["C", 0.1667, 0.6667, 0.4728], ["C", 0.3333, 0.0, 0.4728], ["C", 0.1667, 0.1667, 0.4728], ["C", 0.3333, 0.5, 0.4728], ["C", 0.5, 0.8333, 0.4728], ["C", 0.5, 0.3333, 0.4728], ["C", 0.6667, 0.6667, 0.4728], ["C", 0.8333, 0.0, 0.4728], ["C", 0.6667, 0.1667, 0.4728], ["C", 0.8333, 0.5, 0.4728], ["C", 0.0, 0.8333, 0.4728], ["C", 0.0, 0.3333, 0.4728], ["Si", 0.1667, 0.6667, 0.4317], ["Si", 0.3333, 0.0, 0.4317], ["Si", 0.1667, 0.1667, 0.4317], ["Si", 0.3333, 0.5, 0.4317], ["Si", 0.5, 0.8333, 0.4317], ["Si", 0.5, 0.3333, 0.4317], ["Si", 0.6667, 0.6667, 0.4317], ["Si", 0.8333, 0.0, 0.4317], ["Si", 0.6667, 0.1667, 0.4317], ["Si", 0.8333, 0.5, 0.4317], ["Si", 0.0, 0.8333, 0.4317], ["Si", 0.0, 0.3333, 0.4317], ["C", 1.0, 0.5, 0.4181], ["C", 0.1667, 0.8333, 0.4181], ["C", 0.0, 0.0, 0.4181], ["C", 0.1667, 0.3333, 0.4181], ["C", 0.3333, 0.6667, 0.4181], ["C", 0.3333, 0.1667, 0.4181], ["C", 0.5, 0.5, 0.4181], ["C", 0.6667, 0.8333, 0.4181], ["C", 0.5, 1.0, 0.4181], ["C", 0.6667, 0.3333, 0.4181], ["C", 0.8333, 0.6667, 0.4181], ["C", 0.8333, 0.1667, 0.4181], ["Si", 1.0, 0.5, 0.377], ["Si", 0.1667, 0.8333, 0.377], ["Si", 0.0, 0.0, 0.377], ["Si", 0.1667, 0.3333, 0.377], ["Si", 0.3333, 0.6667, 0.377], ["Si", 0.3333, 0.1667, 0.377], ["Si", 0.5, 0.5, 0.377], ["Si", 0.6667, 0.8333, 0.377], ["Si", 0.5, 1.0, 0.377], ["Si", 0.6667, 0.3333, 0.377], ["Si", 0.8333, 0.6667, 0.377], ["Si", 0.8333, 0.1667, 0.377], ["C", 0.1667, 0.6667, 0.3632], ["C", 0.3333, 0.0, 0.3632], ["C", 0.1667, 0.1667, 0.3632], ["C", 0.3333, 0.5, 0.3632], ["C", 0.5, 0.8333, 0.3632], ["C", 0.5, 0.3333, 0.3632], ["C", 0.6667, 0.6667, 0.3632], ["C", 0.8333, 0.0, 0.3632], ["C", 0.6667, 0.1667, 0.3632], ["C", 0.8333, 0.5, 0.3632], ["C", 0.0, 0.8333, 0.3632], ["C", 0.0, 0.3333, 0.3632], ["H", 0.1667, 0.6667, 0.34], ["H", 0.3333, 0.0, 0.34], ["H", 0.1667, 0.1667, 0.34], ["H", 0.3333, 0.5, 0.34], ["H", 0.5, 0.8333, 0.34], ["H", 0.5, 0.3333, 0.34], ["H", 0.6667, 0.6667, 0.34], ["H", 0.8333, 0.0, 0.34], ["H", 0.6667, 0.1667, 0.34], ["H", 0.8333, 0.5, 0.34], ["H", 0.0, 0.8333, 0.34], ["H", 0.0, 0.3333, 0.34], ["Si", 0.9995, 0.5071, 0.9984], ["Si", 0.1654, 0.8352, 0.0003], ["Si", 0.0008, 0.0046, 0.0001], ["Si", 0.1648, 0.3346, 0.9992], ["Si", 0.3336, 0.669, 0.0001], ["Si", 0.3351, 0.1701, 0.9987], ["Si", 0.5005, 0.5045, 0.0003], ["Si", 0.6673, 0.8381, 0.9995], ["Si", 0.4989, 0.0011, 0.9996], ["Si", 0.665, 0.3383, 0.9994], ["Si", 0.8355, 0.6718, 0.9999], ["Si", 0.8327, 0.1709, 0.0007], ["C", 0.1661, 0.6692, 0.0133], ["C", 0.333, 0.0022, 0.013], ["C", 0.1686, 0.1703, 0.0133], ["C", 0.3319, 0.5012, 0.0133], ["C", 0.4999, 0.8357, 0.0137], ["C", 0.4993, 0.3362, 0.0132], ["C", 0.668, 0.6711, 0.0132], ["C", 0.834, 0.0042, 0.0137], ["C", 0.6647, 0.1699, 0.0131], ["C", 0.8328, 0.503, 0.0134], ["C", 0.0006, 0.8372, 0.0137], ["C", 1.0, 0.3388, 0.0127], ["Si", 0.1664, 0.6668, 0.0546], ["Si", 0.3332, 0.0003, 0.0544], ["Si", 0.1674, 0.1674, 0.0544], ["Si", 0.3329, 0.5, 0.0546], ["Si", 0.5, 0.8338, 0.0547], ["Si", 0.4997, 0.3336, 0.0545], ["Si", 0.667, 0.6676, 0.0545], ["Si", 0.8333, 0.0005, 0.0547], ["Si", 0.6662, 0.1671, 0.0545], ["Si", 0.8333, 0.5003, 0.0545], ["Si", 0.0001, 0.834, 0.0547], ["Si", 0.0002, 0.3347, 0.0543], ["C", 0.1667, 0.5, 0.0683], ["C", 0.3333, 0.8333, 0.0683], ["C", 0.1667, 1.0, 0.0683], ["C", 0.3333, 0.3333, 0.0683], ["C", 0.5, 0.6667, 0.0683], ["C", 0.5, 0.1667, 0.0683], ["C", 0.6667, 0.5, 0.0683], ["C", 0.8333, 0.8333, 0.0683], ["C", 0.6667, 1.0, 0.0683], ["C", 0.8333, 0.3333, 0.0683], ["C", 0.0, 0.6667, 0.0683], ["C", 0.0, 0.1667, 0.0683], ["Si", 0.1667, 0.5, 0.1095], ["Si", 0.3333, 0.8333, 0.1095], ["Si", 0.1667, 1.0, 0.1095], ["Si", 0.3333, 0.3333, 0.1095], ["Si", 0.5, 0.6667, 0.1095], ["Si", 0.5, 0.1667, 0.1095], ["Si", 0.6667, 0.5, 0.1095], ["Si", 0.8333, 0.8333, 0.1095], ["Si", 0.6667, 1.0, 0.1095], ["Si", 0.8333, 0.3333, 0.1095], ["Si", 0.0, 0.6667, 0.1095], ["Si", 0.0, 0.1667, 0.1095], ["C", 0.1667, 0.6667, 0.1232], ["C", 0.3333, 0.0, 0.1232], ["C", 0.1667, 0.1667, 0.1232], ["C", 0.3333, 0.5, 0.1232], ["C", 0.5, 0.8333, 0.1232], ["C", 0.5, 0.3333, 0.1232], ["C", 0.6667, 0.6667, 0.1232], ["C", 0.8333, 0.0, 0.1232], ["C", 0.6667, 0.1667, 0.1232], ["C", 0.8333, 0.5, 0.1232], ["C", 0.0, 0.8333, 0.1232], ["C", 0.0, 0.3333, 0.1232], ["Si", 0.1667, 0.6667, 0.1643], ["Si", 0.3333, 0.0, 0.1643], ["Si", 0.1667, 0.1667, 0.1643], ["Si", 0.3333, 0.5, 0.1643], ["Si", 0.5, 0.8333, 0.1643], ["Si", 0.5, 0.3333, 0.1643], ["Si", 0.6667, 0.6667, 0.1643], ["Si", 0.8333, 0.0, 0.1643], ["Si", 0.6667, 0.1667, 0.1643], ["Si", 0.8333, 0.5, 0.1643], ["Si", 0.0, 0.8333, 0.1643], ["Si", 0.0, 0.3333, 0.1643], ["C", 1.0, 0.5, 0.1779], ["C", 0.1667, 0.8333, 0.1779], ["C", 0.0, 0.0, 0.1779], ["C", 0.1667, 0.3333, 0.1779], ["C", 0.3333, 0.6667, 0.1779], ["C", 0.3333, 0.1667, 0.1779], ["C", 0.5, 0.5, 0.1779], ["C", 0.6667, 0.8333, 0.1779], ["C", 0.5, 1.0, 0.1779], ["C", 0.6667, 0.3333, 0.1779], ["C", 0.8333, 0.6667, 0.1779], ["C", 0.8333, 0.1667, 0.1779], ["Si", 1.0, 0.5, 0.219], ["Si", 0.1667, 0.8333, 0.219], ["Si", 0.0, 0.0, 0.219], ["Si", 0.1667, 0.3333, 0.219], ["Si", 0.3333, 0.6667, 0.219], ["Si", 0.3333, 0.1667, 0.219], ["Si", 0.5, 0.5, 0.219], ["Si", 0.6667, 0.8333, 0.219], ["Si", 0.5, 1.0, 0.219], ["Si", 0.6667, 0.3333, 0.219], ["Si", 0.8333, 0.6667, 0.219], ["Si", 0.8333, 0.1667, 0.219], ["C", 0.1667, 0.6667, 0.2328], ["C", 0.3333, 0.0, 0.2328], ["C", 0.1667, 0.1667, 0.2328], ["C", 0.3333, 0.5, 0.2328], ["C", 0.5, 0.8333, 0.2328], ["C", 0.5, 0.3333, 0.2328], ["C", 0.6667, 0.6667, 0.2328], ["C", 0.8333, 0.0, 0.2328], ["C", 0.6667, 0.1667, 0.2328], ["C", 0.8333, 0.5, 0.2328], ["C", 0.0, 0.8333, 0.2328], ["C", 0.0, 0.3333, 0.2328], ["H", 0.1667, 0.6667, 0.256], ["H", 0.3333, 0.0, 0.256], ["H", 0.1667, 0.1667, 0.256], ["H", 0.3333, 0.5, 0.256], ["H", 0.5, 0.8333, 0.256], ["H", 0.5, 0.3333, 0.256], ["H", 0.6667, 0.6667, 0.256], ["H", 0.8333, 0.0, 0.256], ["H", 0.6667, 0.1667, 0.256], ["H", 0.8333, 0.5, 0.256], ["H", 0.0, 0.8333, 0.256], ["H", 0.0, 0.3333, 0.256], ["O", 0.7023, 0.4047, 0.8538], ["O", 0.9675, 0.7545, 0.7389], ["O", 0.9616, 0.1466, 0.6902], ["O", 0.325, 0.6789, 0.6315], ["Hf", 0.7646, 0.3282, 0.7714], ["O", 0.5043, 0.8654, 0.9112], ["O", 0.2799, 0.2764, 0.7785], ["O", 0.4819, 0.6527, 0.6793], ["Hf", 0.3602, 0.5291, 0.7115], ["O", 0.3384, 0.1739, 0.6322], ["O", 0.8599, 0.0592, 0.8065], ["O", 0.4293, 0.7668, 0.7374], ["O", 0.67, 0.8545, 0.9643], ["Zn", 0.8336, 0.6515, 0.7083], ["Zn", 0.831, 0.341, 0.9443], ["Zn", 0.6456, 0.5192, 0.8811], ["Zn", 0.1111, 0.2798, 0.7618], ["Zn", 0.4884, 0.407, 0.7655], ["Zn", 0.1395, 0.1447, 0.7012], ["Hf", 0.6694, 0.9992, 0.9372], ["Zn", 0.1352, 0.8545, 0.7131], ["O", 0.1888, 0.7263, 0.7875], ["Hf", 0.5048, 0.8253, 0.658], ["Zn", 0.6535, 0.1653, 0.6531], ["Zn", 0.8178, 0.493, 0.6534], ["O", 0.3309, 0.8273, 0.6824], ["O", 0.8329, 0.1731, 0.6311], ["O", 0.3454, 0.197, 0.8571], ["Zn", 0.9068, 0.9054, 0.819], ["O", 0.2433, 0.8808, 0.8562], ["Zn", 0.3611, 0.434, 0.8146], ["Zn", 0.5543, 0.7121, 0.8334], ["O", 0.8532, 0.0672, 0.9151], ["Hf", 0.1559, 0.6678, 0.6605], ["O", 0.6508, 0.1148, 0.7425], ["Zn", 0.2647, 0.8617, 0.8167], ["O", 0.2834, 0.4866, 0.9057], ["O", 0.162, 0.3349, 0.9632], ["O", 0.4994, 0.9961, 0.9636], ["Zn", 0.1339, 0.523, 0.9058], ["O", 0.5013, 0.5104, 0.9646], ["O", 0.9968, 0.0053, 0.6313], ["Hf", 0.9867, 0.6863, 0.931], ["O", 0.8444, 0.5188, 0.7911], ["O", 0.3388, 0.1654, 0.9627], ["Hf", 0.4297, 0.9278, 0.8782], ["O", 0.8626, 0.194, 0.8575], ["O", 0.8078, 0.7952, 0.6851], ["O", 0.5318, 0.3973, 0.8068], ["O", 0.5023, 0.5, 0.6318], ["O", 0.8538, 0.4389, 0.7311], ["O", 0.5885, 0.3192, 0.7483], ["Zn", 0.018, 0.217, 0.8283], ["Zn", 0.9418, 0.0796, 0.8803], ["O", 0.4391, 0.626, 0.7944], ["Zn", 0.5766, 0.7287, 0.7614], ["O", 0.0909, 0.0958, 0.7423], ["O", 0.3516, 0.0306, 0.9056], ["O", 0.8434, 0.6744, 0.9643], ["Hf", 0.4789, 0.9632, 0.7211], ["Hf", 0.7672, 0.287, 0.8794], ["O", 0.8303, 0.6643, 0.6322], ["O", 0.4988, 0.5361, 0.8579], ["O", 0.1535, 0.9886, 0.6833], ["O", 0.0497, 0.8809, 0.9124], ["Hf", 0.987, 0.293, 0.6618], ["Zn", 0.3303, 0.8175, 0.9418], ["O", 0.3325, 0.6649, 0.9646], ["Zn", 0.6537, 0.6435, 0.659], ["Zn", 0.2952, 0.6478, 0.7716], ["O", 0.1755, 0.7134, 0.9124], ["Zn", 0.1695, 0.007, 0.9449], ["O", 0.165, 0.8266, 0.6321], ["Hf", 0.1798, 0.0112, 0.8796], ["Hf", 0.5085, 0.225, 0.8301], ["O", 0.568, 0.1215, 0.8614], ["Zn", 0.7903, 0.0723, 0.7663], ["Zn", 0.9763, 0.864, 0.6582], ["O", 0.6243, 0.965, 0.689], ["O", 0.6521, 0.8236, 0.6309], ["Zn", 0.3369, 0.5018, 0.9456], ["O", 0.2, 0.4781, 0.7429], ["O", 0.681, 0.4879, 0.6863], ["O", 0.6683, 0.3302, 0.6306], ["O", 0.6627, 0.3459, 0.9632], ["O", 0.8292, 0.1738, 0.9647], ["O", 0.1335, 0.4878, 0.6845], ["O", 0.0055, 0.6762, 0.6832], ["Zn", 0.9284, 0.9016, 0.754], ["O", 0.6649, 0.1869, 0.9166], ["O", 0.0521, 0.9128, 0.7891], ["Zn", 0.3381, 0.3406, 0.6514], ["O", 0.5238, 0.871, 0.8433], ["O", 0.3629, 0.0667, 0.8028], ["O", 0.7949, 0.5863, 0.9098], ["O", 0.2016, 0.3533, 0.8416], ["O", 0.7331, 0.7281, 0.8176], ["O", 0.752, 0.8966, 0.746], ["Zn", 0.0025, 0.6932, 0.777], ["Zn", 0.329, 0.0372, 0.6617], ["O", 0.5127, 0.5501, 0.7381], ["O", 0.1601, 0.8308, 0.964], ["Zn", 0.6922, 0.0532, 0.8291], ["O", 0.0033, 0.4987, 0.6322], ["O", 0.8161, 0.3141, 0.6783], ["O", 0.1554, 0.1766, 0.9], ["O", 0.9315, 0.2819, 0.7666], ["O", 0.5045, 0.1344, 0.6889], ["O", 0.6668, 0.2009, 0.8062], ["Zn", 0.6564, 0.5171, 0.9425], ["Hf", 0.2366, 0.0665, 0.7705], ["O", 0.9919, 0.519, 0.9624], ["Zn", 0.7931, 0.9537, 0.7016], ["Zn", 0.7299, 0.5501, 0.8201], ["Zn", 0.4857, 0.2063, 0.9302], ["O", 0.5016, 0.9943, 0.6318], ["O", 0.9321, 0.4205, 0.9048], ["Zn", 0.025, 0.1695, 0.94], ["Zn", 0.0283, 0.4517, 0.7231], ["Hf", 0.3284, 0.3625, 0.8802], ["O", 0.0084, 0.0118, 0.9647], ["Hf", 0.6645, 0.3195, 0.7079], ["O", 0.3005, 0.3394, 0.6925], ["O", 0.0162, 0.9993, 0.8531], ["O", 0.4892, 0.3732, 0.9079], ["O", 0.3045, 0.9798, 0.7387], ["O", 0.1569, 0.3313, 0.6326]]}, "structure_after_r2scan": {"lattice_angstrom": [[9.228, 5.328, 0.0], [-9.228, 5.328, 0.0], [0.0, 0.0, 45.981]], "sites_fractional": [["Si", 0.0, 0.496, 0.5955], ["Si", 0.1654, 0.8296, 0.5966], ["Si", 0.0003, 0.9987, 0.5972], ["Si", 0.1658, 0.3297, 0.5962], ["Si", 0.3322, 0.6643, 0.5955], ["Si", 0.3339, 0.1645, 0.5968], ["Si", 0.5022, 0.4982, 0.5962], ["Si", 0.6677, 0.8304, 0.5953], ["Si", 0.4993, 0.9961, 0.5958], ["Si", 0.6654, 0.33, 0.5957], ["Si", 0.8343, 0.6649, 0.5962], ["Si", 0.8329, 0.1626, 0.5953], ["C", 0.1657, 0.6637, 0.5823], ["C", 0.3328, 0.9971, 0.5833], ["C", 0.1678, 0.1652, 0.5828], ["C", 0.3334, 0.4978, 0.5831], ["C", 0.4997, 0.8306, 0.5823], ["C", 0.4996, 0.3309, 0.5824], ["C", 0.6679, 0.6644, 0.5824], ["C", 0.8332, 0.9974, 0.5823], ["C", 0.6655, 0.1629, 0.5824], ["C", 0.8338, 0.4976, 0.5826], ["C", 0.0006, 0.8316, 0.5829], ["C", 1.0, 0.3304, 0.5824], ["Si", 0.1662, 0.6662, 0.5412], ["Si", 0.333, 0.9996, 0.5416], ["Si", 0.1669, 0.1665, 0.5416], ["Si", 0.3332, 0.4994, 0.5415], ["Si", 0.4999, 0.833, 0.5412], ["Si", 0.4996, 0.3329, 0.5414], ["Si", 0.667, 0.6662, 0.5413], ["Si", 0.8333, 0.9995, 0.5413], ["Si", 0.6661, 0.1657, 0.5413], ["Si", 0.8335, 0.4998, 0.5414], ["Si", 0.0001, 0.8331, 0.5417], ["Si", 0.0001, 0.3328, 0.5412], ["C", 0.1667, 0.5, 0.5277], ["C", 0.3333, 0.8333, 0.5277], ["C", 0.1667, 1.0, 0.5277], ["C", 0.3333, 0.3333, 0.5277], ["C", 0.5, 0.6667, 0.5277], ["C", 0.5, 0.1667, 0.5277], ["C", 0.6667, 0.5, 0.5277], ["C", 0.8333, 0.8333, 0.5277], ["C", 0.6667, 1.0, 0.5277], ["C", 0.8333, 0.3333, 0.5277], ["C", 0.0, 0.6667, 0.5277], ["C", 0.0, 0.1667, 0.5277], ["Si", 0.1667, 0.5, 0.4865], ["Si", 0.3333, 0.8333, 0.4865], ["Si", 0.1667, 1.0, 0.4865], ["Si", 0.3333, 0.3333, 0.4865], ["Si", 0.5, 0.6667, 0.4865], ["Si", 0.5, 0.1667, 0.4865], ["Si", 0.6667, 0.5, 0.4865], ["Si", 0.8333, 0.8333, 0.4865], ["Si", 0.6667, 1.0, 0.4865], ["Si", 0.8333, 0.3333, 0.4865], ["Si", 0.0, 0.6667, 0.4865], ["Si", 0.0, 0.1667, 0.4865], ["C", 0.1667, 0.6667, 0.4728], ["C", 0.3333, 0.0, 0.4728], ["C", 0.1667, 0.1667, 0.4728], ["C", 0.3333, 0.5, 0.4728], ["C", 0.5, 0.8333, 0.4728], ["C", 0.5, 0.3333, 0.4728], ["C", 0.6667, 0.6667, 0.4728], ["C", 0.8333, 0.0, 0.4728], ["C", 0.6667, 0.1667, 0.4728], ["C", 0.8333, 0.5, 0.4728], ["C", 0.0, 0.8333, 0.4728], ["C", 0.0, 0.3333, 0.4728], ["Si", 0.1667, 0.6667, 0.4317], ["Si", 0.3333, 0.0, 0.4317], ["Si", 0.1667, 0.1667, 0.4317], ["Si", 0.3333, 0.5, 0.4317], ["Si", 0.5, 0.8333, 0.4317], ["Si", 0.5, 0.3333, 0.4317], ["Si", 0.6667, 0.6667, 0.4317], ["Si", 0.8333, 0.0, 0.4317], ["Si", 0.6667, 0.1667, 0.4317], ["Si", 0.8333, 0.5, 0.4317], ["Si", 0.0, 0.8333, 0.4317], ["Si", 0.0, 0.3333, 0.4317], ["C", 1.0, 0.5, 0.4181], ["C", 0.1667, 0.8333, 0.4181], ["C", 0.0, 0.0, 0.4181], ["C", 0.1667, 0.3333, 0.4181], ["C", 0.3333, 0.6667, 0.4181], ["C", 0.3333, 0.1667, 0.4181], ["C", 0.5, 0.5, 0.4181], ["C", 0.6667, 0.8333, 0.4181], ["C", 0.5, 1.0, 0.4181], ["C", 0.6667, 0.3333, 0.4181], ["C", 0.8333, 0.6667, 0.4181], ["C", 0.8333, 0.1667, 0.4181], ["Si", 1.0, 0.5, 0.377], ["Si", 0.1667, 0.8333, 0.377], ["Si", 0.0, 0.0, 0.377], ["Si", 0.1667, 0.3333, 0.377], ["Si", 0.3333, 0.6667, 0.377], ["Si", 0.3333, 0.1667, 0.377], ["Si", 0.5, 0.5, 0.377], ["Si", 0.6667, 0.8333, 0.377], ["Si", 0.5, 1.0, 0.377], ["Si", 0.6667, 0.3333, 0.377], ["Si", 0.8333, 0.6667, 0.377], ["Si", 0.8333, 0.1667, 0.377], ["C", 0.1667, 0.6667, 0.3632], ["C", 0.3333, 0.0, 0.3632], ["C", 0.1667, 0.1667, 0.3632], ["C", 0.3333, 0.5, 0.3632], ["C", 0.5, 0.8333, 0.3632], ["C", 0.5, 0.3333, 0.3632], ["C", 0.6667, 0.6667, 0.3632], ["C", 0.8333, 0.0, 0.3632], ["C", 0.6667, 0.1667, 0.3632], ["C", 0.8333, 0.5, 0.3632], ["C", 0.0, 0.8333, 0.3632], ["C", 0.0, 0.3333, 0.3632], ["H", 0.1667, 0.6667, 0.34], ["H", 0.3333, 0.0, 0.34], ["H", 0.1667, 0.1667, 0.34], ["H", 0.3333, 0.5, 0.34], ["H", 0.5, 0.8333, 0.34], ["H", 0.5, 0.3333, 0.34], ["H", 0.6667, 0.6667, 0.34], ["H", 0.8333, 0.0, 0.34], ["H", 0.6667, 0.1667, 0.34], ["H", 0.8333, 0.5, 0.34], ["H", 0.0, 0.8333, 0.34], ["H", 0.0, 0.3333, 0.34], ["Si", 0.9989, 0.5045, 0.9989], ["Si", 0.1655, 0.8341, 0.0003], ["Si", 0.0003, 0.0022, 0.0006], ["Si", 0.1657, 0.3338, 0.9996], ["Si", 0.3334, 0.6678, 0.9999], ["Si", 0.3351, 0.1673, 0.9986], ["Si", 0.501, 0.5026, 0.0002], ["Si", 0.6671, 0.8351, 0.0004], ["Si", 0.4992, 0.9989, 0.9999], ["Si", 0.6654, 0.3351, 0.9999], ["Si", 0.8344, 0.6692, 0.0001], ["Si", 0.8321, 0.1679, 0.0015], ["C", 0.1662, 0.6678, 0.0132], ["C", 0.3334, 0.0005, 0.0131], ["C", 0.1689, 0.1687, 0.0132], ["C", 0.3326, 0.5004, 0.0132], ["C", 0.4995, 0.8336, 0.0139], ["C", 0.4993, 0.3342, 0.0131], ["C", 0.6676, 0.6685, 0.0136], ["C", 0.8339, 0.002, 0.0142], ["C", 0.6648, 0.1675, 0.0135], ["C", 0.8325, 0.501, 0.0136], ["C", 0.0003, 0.8352, 0.0138], ["C", 0.9998, 0.3365, 0.0129], ["Si", 0.1663, 0.6667, 0.0545], ["Si", 0.3333, 1.0, 0.0544], ["Si", 0.1675, 0.1672, 0.0544], ["Si", 0.3331, 0.4998, 0.0545], ["Si", 0.4997, 0.8333, 0.0547], ["Si", 0.4996, 0.3332, 0.0544], ["Si", 0.6669, 0.667, 0.0546], ["Si", 0.8335, 0.0002, 0.0549], ["Si", 0.666, 0.1667, 0.0547], ["Si", 0.8331, 0.5, 0.0546], ["Si", 1.0, 0.8336, 0.0547], ["Si", 0.0001, 0.3343, 0.0544], ["C", 0.1667, 0.5, 0.0683], ["C", 0.3333, 0.8333, 0.0683], ["C", 0.1667, 1.0, 0.0683], ["C", 0.3333, 0.3333, 0.0683], ["C", 0.5, 0.6667, 0.0683], ["C", 0.5, 0.1667, 0.0683], ["C", 0.6667, 0.5, 0.0683], ["C", 0.8333, 0.8333, 0.0683], ["C", 0.6667, 1.0, 0.0683], ["C", 0.8333, 0.3333, 0.0683], ["C", 0.0, 0.6667, 0.0683], ["C", 0.0, 0.1667, 0.0683], ["Si", 0.1667, 0.5, 0.1095], ["Si", 0.3333, 0.8333, 0.1095], ["Si", 0.1667, 1.0, 0.1095], ["Si", 0.3333, 0.3333, 0.1095], ["Si", 0.5, 0.6667, 0.1095], ["Si", 0.5, 0.1667, 0.1095], ["Si", 0.6667, 0.5, 0.1095], ["Si", 0.8333, 0.8333, 0.1095], ["Si", 0.6667, 1.0, 0.1095], ["Si", 0.8333, 0.3333, 0.1095], ["Si", 0.0, 0.6667, 0.1095], ["Si", 0.0, 0.1667, 0.1095], ["C", 0.1667, 0.6667, 0.1232], ["C", 0.3333, 0.0, 0.1232], ["C", 0.1667, 0.1667, 0.1232], ["C", 0.3333, 0.5, 0.1232], ["C", 0.5, 0.8333, 0.1232], ["C", 0.5, 0.3333, 0.1232], ["C", 0.6667, 0.6667, 0.1232], ["C", 0.8333, 0.0, 0.1232], ["C", 0.6667, 0.1667, 0.1232], ["C", 0.8333, 0.5, 0.1232], ["C", 0.0, 0.8333, 0.1232], ["C", 0.0, 0.3333, 0.1232], ["Si", 0.1667, 0.6667, 0.1643], ["Si", 0.3333, 0.0, 0.1643], ["Si", 0.1667, 0.1667, 0.1643], ["Si", 0.3333, 0.5, 0.1643], ["Si", 0.5, 0.8333, 0.1643], ["Si", 0.5, 0.3333, 0.1643], ["Si", 0.6667, 0.6667, 0.1643], ["Si", 0.8333, 0.0, 0.1643], ["Si", 0.6667, 0.1667, 0.1643], ["Si", 0.8333, 0.5, 0.1643], ["Si", 0.0, 0.8333, 0.1643], ["Si", 0.0, 0.3333, 0.1643], ["C", 1.0, 0.5, 0.1779], ["C", 0.1667, 0.8333, 0.1779], ["C", 0.0, 0.0, 0.1779], ["C", 0.1667, 0.3333, 0.1779], ["C", 0.3333, 0.6667, 0.1779], ["C", 0.3333, 0.1667, 0.1779], ["C", 0.5, 0.5, 0.1779], ["C", 0.6667, 0.8333, 0.1779], ["C", 0.5, 1.0, 0.1779], ["C", 0.6667, 0.3333, 0.1779], ["C", 0.8333, 0.6667, 0.1779], ["C", 0.8333, 0.1667, 0.1779], ["Si", 1.0, 0.5, 0.219], ["Si", 0.1667, 0.8333, 0.219], ["Si", 0.0, 0.0, 0.219], ["Si", 0.1667, 0.3333, 0.219], ["Si", 0.3333, 0.6667, 0.219], ["Si", 0.3333, 0.1667, 0.219], ["Si", 0.5, 0.5, 0.219], ["Si", 0.6667, 0.8333, 0.219], ["Si", 0.5, 1.0, 0.219], ["Si", 0.6667, 0.3333, 0.219], ["Si", 0.8333, 0.6667, 0.219], ["Si", 0.8333, 0.1667, 0.219], ["C", 0.1667, 0.6667, 0.2328], ["C", 0.3333, 0.0, 0.2328], ["C", 0.1667, 0.1667, 0.2328], ["C", 0.3333, 0.5, 0.2328], ["C", 0.5, 0.8333, 0.2328], ["C", 0.5, 0.3333, 0.2328], ["C", 0.6667, 0.6667, 0.2328], ["C", 0.8333, 0.0, 0.2328], ["C", 0.6667, 0.1667, 0.2328], ["C", 0.8333, 0.5, 0.2328], ["C", 0.0, 0.8333, 0.2328], ["C", 0.0, 0.3333, 0.2328], ["H", 0.1667, 0.6667, 0.256], ["H", 0.3333, 0.0, 0.256], ["H", 0.1667, 0.1667, 0.256], ["H", 0.3333, 0.5, 0.256], ["H", 0.5, 0.8333, 0.256], ["H", 0.5, 0.3333, 0.256], ["H", 0.6667, 0.6667, 0.256], ["H", 0.8333, 0.0, 0.256], ["H", 0.6667, 0.1667, 0.256], ["H", 0.8333, 0.5, 0.256], ["H", 0.0, 0.8333, 0.256], ["H", 0.0, 0.3333, 0.256], ["O", 0.7167, 0.3752, 0.8547], ["O", 0.9767, 0.7329, 0.739], ["O", 0.9719, 0.143, 0.6915], ["O", 0.3287, 0.674, 0.6316], ["Hf", 0.7713, 0.2931, 0.7714], ["O", 0.5076, 0.8456, 0.9119], ["O", 0.294, 0.2587, 0.7788], ["O", 0.4908, 0.6464, 0.6796], ["Hf", 0.3769, 0.5195, 0.7122], ["O", 0.3402, 0.1681, 0.6326], ["O", 0.8754, 0.0283, 0.8067], ["O", 0.44, 0.7447, 0.7375], ["O", 0.6709, 0.8483, 0.9652], ["Zn", 0.842, 0.6495, 0.7076], ["Zn", 0.8321, 0.3371, 0.9439], ["Zn", 0.6577, 0.4876, 0.8817], ["Zn", 0.1245, 0.2599, 0.7616], ["Zn", 0.5051, 0.3878, 0.7661], ["Zn", 0.1483, 0.1334, 0.701], ["Hf", 0.6669, 0.9866, 0.9377], ["Zn", 0.145, 0.8402, 0.7126], ["O", 0.1931, 0.694, 0.7877], ["Hf", 0.509, 0.8178, 0.6583], ["Zn", 0.6591, 0.1612, 0.6525], ["Zn", 0.8242, 0.489, 0.6528], ["O", 0.3356, 0.8134, 0.6833], ["O", 0.8351, 0.167, 0.6312], ["O", 0.3636, 0.1773, 0.8585], ["Zn", 0.9246, 0.8777, 0.8201], ["O", 0.2516, 0.8574, 0.8554], ["Zn", 0.3758, 0.4082, 0.8152], ["Zn", 0.5744, 0.6846, 0.8338], ["O", 0.8538, 0.0557, 0.9159], ["Hf", 0.1607, 0.6576, 0.6604], ["O", 0.6551, 0.0771, 0.7466], ["Zn", 0.2548, 0.8391, 0.815], ["O", 0.2933, 0.4744, 0.9052], ["O", 0.1629, 0.3351, 0.9635], ["O", 0.5024, 0.9938, 0.9638], ["Zn", 0.1397, 0.5084, 0.9065], ["O", 0.5031, 0.5076, 0.9645], ["O", 0.9992, 0.0016, 0.6319], ["Hf", 0.9906, 0.6833, 0.9328], ["O", 0.854, 0.4848, 0.7913], ["O", 0.3386, 0.1591, 0.9627], ["Hf", 0.4379, 0.8937, 0.8764], ["O", 0.8716, 0.1586, 0.8581], ["O", 0.8201, 0.791, 0.6844], ["O", 0.5453, 0.3709, 0.8074], ["O", 0.5055, 0.4979, 0.6319], ["O", 0.8614, 0.4102, 0.7317], ["O", 0.5961, 0.2905, 0.7484], ["Zn", 0.0337, 0.1778, 0.8318], ["Zn", 0.9579, 0.0497, 0.8848], ["O", 0.4564, 0.6038, 0.7945], ["Zn", 0.5899, 0.7087, 0.7611], ["O", 0.1033, 0.0752, 0.7425], ["O", 0.3598, 0.9994, 0.9062], ["O", 0.8401, 0.6691, 0.9645], ["Hf", 0.489, 0.9442, 0.7222], ["Hf", 0.7789, 0.2543, 0.8799], ["O", 0.8339, 0.6603, 0.6323], ["O", 0.5148, 0.5111, 0.8584], ["O", 0.1655, 0.9789, 0.6835], ["O", 0.0525, 0.8734, 0.912], ["Hf", 0.9917, 0.2828, 0.6617], ["Zn", 0.328, 0.8192, 0.9409], ["O", 0.3326, 0.6651, 0.9643], ["Zn", 0.6627, 0.6432, 0.6579], ["Zn", 0.3086, 0.6243, 0.7727], ["O", 0.1685, 0.6932, 0.913], ["Zn", 0.163, 0.0145, 0.9438], ["O", 0.1647, 0.8191, 0.6325], ["Hf", 0.1991, 0.9924, 0.88], ["Hf", 0.5214, 0.1989, 0.8308], ["O", 0.5759, 0.0903, 0.862], ["Zn", 0.8041, 0.044, 0.7678], ["Zn", 0.9915, 0.8578, 0.657], ["O", 0.6323, 0.9516, 0.6898], ["O", 0.6562, 0.8206, 0.6311], ["Zn", 0.3408, 0.5032, 0.9457], ["O", 0.2116, 0.4581, 0.7428], ["O", 0.6897, 0.4828, 0.6869], ["O", 0.6697, 0.3265, 0.6311], ["O", 0.6637, 0.3376, 0.9637], ["O", 0.8281, 0.1678, 0.9653], ["O", 0.1364, 0.4768, 0.6843], ["O", 0.0108, 0.6681, 0.6828], ["Zn", 0.9442, 0.8817, 0.7557], ["O", 0.667, 0.1735, 0.9173], ["O", 0.0727, 0.8923, 0.7898], ["Zn", 0.3428, 0.3367, 0.6511], ["O", 0.5446, 0.8423, 0.8448], ["O", 0.3725, 0.0457, 0.8033], ["O", 0.805, 0.5634, 0.9109], ["O", 0.2184, 0.3301, 0.8424], ["O", 0.754, 0.6991, 0.8191], ["O", 0.7673, 0.8723, 0.7461], ["Zn", 0.0084, 0.6548, 0.7746], ["Zn", 0.3419, 0.0338, 0.6616], ["O", 0.5279, 0.5294, 0.738], ["O", 0.1603, 0.832, 0.9641], ["Zn", 0.7106, 0.0255, 0.8297], ["O", 0.0054, 0.4936, 0.6322], ["O", 0.8225, 0.3061, 0.6779], ["O", 0.1742, 0.1567, 0.9007], ["O", 0.9419, 0.2543, 0.7665], ["O", 0.5158, 0.1235, 0.69], ["O", 0.6779, 0.171, 0.8072], ["Zn", 0.6549, 0.5032, 0.9427], ["Hf", 0.2517, 0.0504, 0.7704], ["O", 0.9903, 0.5145, 0.9629], ["Zn", 0.8054, 0.9465, 0.7017], ["Zn", 0.7456, 0.5189, 0.821], ["Zn", 0.488, 0.1841, 0.9315], ["O", 0.5012, 0.9891, 0.6326], ["O", 0.9419, 0.3775, 0.9056], ["Zn", 0.006, 0.1707, 0.9443], ["Zn", 0.0384, 0.4286, 0.7234], ["Hf", 0.3395, 0.3452, 0.8817], ["O", 0.0042, 0.0093, 0.9651], ["Hf", 0.6752, 0.3144, 0.7073], ["O", 0.3104, 0.3293, 0.6927], ["O", 0.0329, 0.9875, 0.8534], ["O", 0.4989, 0.3564, 0.9095], ["O", 0.3137, 0.9579, 0.7389], ["O", 0.1606, 0.328, 0.6325]]}, "definitions": "The barrier for holes is the channel's valence edge less the insulator's, and that for electrons is the insulator's conduction edge less the channel's. By our own rule, the glass's valence edge passes over one filled level for every 20 anions, which in oxides usually puts it 0.2 to 0.7 eV under the highest, and with nitrogen can put it further. Its conduction edge passes over up to as many empty levels that are spread over fewer than ten atoms.", "run_times": ["r²SCAN and HSE06 on the channel's crystal (8 atoms): 8 s on 16 vCPUs (Intel Xeon).", "melt, quench and vibrations of the glass with PET-MAD, 6 runs (122 atoms): 1,444 to 3,245 s each on 4 vCPUs (AMD EPYC, Intel Xeon).", "r²SCAN relaxation of the glass in the DFT code, 6 runs (122 atoms): 225 to 778 s each on 16 vCPUs (Intel Xeon).", "levels of the glass in the DFT code, once with HSE06 and twice with dielectric-dependent PBE0, 6 runs (122 atoms): 836 to 1,852 s each on 16 vCPUs (Intel Xeon).", "melt and quench of the insulator on the channel with PET-MAD, 10 runs (295 atoms): 1,008 to 1,310 s each on 16 vCPUs (AMD EPYC, Intel Xeon).", "r²SCAN relaxation of the stack in the DFT code, 10 runs (391 atoms): 294 to 875 s each on 16 vCPUs (Intel Xeon)."]}